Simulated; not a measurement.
{"formula": "C18H12CuN2O2", "space_group": "P2_1/c", "property": "band gap", "method": {"name": "HSE06, without phonons or spin–orbit coupling", "program": "dft", "known_error": "In our tests on nine magnetic oxides of copper, HSE06's gap was always wider than the measured one, by 1.4 eV on average."}, "notes": ["The least direct gap is taken within one spin.", "HSE06's band edges were sought on its k-mesh, at points where the ground state's bands lie at or near their edges, and where its own levels pointed to a narrower gap. So a place that symmetry doesn't fix is usually taken from those bands, and is only rough.", "Coordinates of k are in the reciprocal axes of the conventional cell.", "The remaining notes are on the crystal's structure and ground state.", "r²SCAN binds monovalent Cu in oxides too weakly against divalent Cu and the metal, by about 0.1 eV for each Cu atom in our test against measurement. So it makes Cu₂O unstable against CuO and Cu, though the real one is stable.", "r²SCAN+rVV10 can choose the wrong magnetic order, or give one to a crystal that really has none."], "caution": "The crystal's structure or ground state is in some doubt; see the notes after the results.", "structure": {"cell": {"a": 9.912, "b": 5.032, "c": 15.077, "beta": 119.99}, "sites": [["N", "4e", 0.1225, 0.2271, 0.962], ["H", "4e", 0.0619, 0.0806, 0.8201], ["H", "4e", 0.2297, 0.0989, 0.2925], ["H", "4e", 0.2363, 0.5907, 0.263], ["H", "4e", 0.3899, 0.7292, 0.9305], ["H", "4e", 0.4176, 0.5865, 0.7542], ["H", "4e", 0.4617, 0.576, 0.6076], ["Cu", "2a", 0, 0, 0], ["C", "4e", 0.1323, 0.2267, 0.8778], ["C", "4e", 0.1784, 0.1014, 0.6219], ["C", "4e", 0.2043, 0.0925, 0.5368], ["C", "4e", 0.2282, 0.0928, 0.3638], ["C", "4e", 0.2568, 0.586, 0.1989], ["C", "4e", 0.3047, 0.5963, 0.0297], ["C", "4e", 0.3144, 0.5888, 0.9395], ["C", "4e", 0.358, 0.7293, 0.6927], ["C", "4e", 0.3837, 0.7216, 0.6108], ["O", "4e", 0.0813, 0.2213, 0.121]], "relaxed_in": "r²SCAN+rVV10", "starting_structure": "a measured one from the Crystallography Open Database"}, "values": {"band_gap_eV": 2.24, "gap_type": "between opposite spins", "valence_top_at": "near k = (0.2, 0.25, −0.4)", "conduction_bottom_at": "zone-boundary point k = (0.5, 0, 0)", "least_direct_gap_eV": 2.28, "least_direct_gap_at": "zone-boundary point k = (0.5, 0, 0)", "sizes_of_the_largest_moments_within_atomic_spheres_μB": {"Cu": 0.72}}, "ground_state": {"method": "r²SCAN+rVV10", "program": "dft", "energy_above_hull_meV_per_atom": 205, "band_gap_eV": 1.55, "magnetic_order": "ferromagnetic", "kind_of_order_is_decided_in_this_method": false}, "notes_on_the_results": {"notes": ["The valence top is in the minority spin, and the conduction bottom in the other.", "The remaining notes are on the crystal's structure and ground state.", "The magnetic order is undecided, since the lowest states are too close to rank with confidence."]}, "run_times": {"this_property": ["HSE06 single point with band energies (70 atoms, 12 k-points, bands at 10 k-points, spin-polarised): 86 s on 32 vCPUs (Intel Xeon)."]}}